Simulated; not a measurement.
{"formula": "CdV2O6", "space_group": "C2/m", "property": "point defect", "of": {"defect": "V vacancy"}, "method": {"name": "r²SCAN supercell at one k-point, searched from several starting structures in PBEsol, corrected for its size, and set against HSE06's band edges", "program": "VASP 6.6.1, with our DFT code for the band edges and the permittivity, and pydefect 0.10.1 for the correction"}, "notes": ["Charges from +1 to −5 were calculated, in a supercell of 72 atoms whose images lie 9.9 Å apart. There, at one mean-value k-point, away from Γ, VASP relaxed 52 defect structures with PBEsol, and then, with r²SCAN, the best at each charge that the defect held. A relaxation stops, often at its first step in the second functional, once it is predicted to gain under 4 meV more in the first or 8 meV in the second, and that gain is counted. One that runs out of steps may have up to 50 meV left. The size correction (after Kumagai and Oba) uses a static permittivity of 9 to 27 by axis.", "The remaining notes are on the crystal's structure and ground state.", "In our tests on thirteen oxides of pentavalent V, the gap in r²SCAN was from 13% narrower than the measured one to 30% wider, and more often wider."], "caution": "Some of these results are doubtful; see the notes after them.", "values": {"host_band_gap_eV": 3.69, "stable_charges": null, "transition_levels": [{"charges": "+1/0", "above_valence_band_eV": 0.88, "below_conduction_band_eV": 2.81}, {"charges": "0/-1", "above_valence_band_eV": 1.31, "below_conduction_band_eV": 2.37}, {"charges": "-1/-2", "above_valence_band_eV": 2.45, "below_conduction_band_eV": 1.24}, {"charges": "-2/-3", "above_valence_band_eV": null, "below_conduction_band_eV": null}, {"charges": "-3/-5", "above_valence_band_eV": null, "below_conduction_band_eV": null}], "formation_energy_with_fermi_level_at_valence_band_top_eV": {"+1": 4.87, "0": 5.75, "-1": 7.07, "-2": 9.52, "-3": null, "-4": 15.78, "-5": 18.35}, "formation_energy_with_fermi_level_in_mid_gap_eV": 5.22, "growth_for_these_energies": {"favours_the_defect": "most", "chemical_potentials_from_elements_at_0_K_eV": {"V": -6.02}, "in_equilibrium_with": ["O₂ gas at 1000 K and 1 bar", "solid Cd₂V₂O₇ from the Materials Project"]}, "opposite_growth": {"chemical_potentials_from_elements_at_0_K_eV": {"V": -4.54}, "in_equilibrium_with": ["solid Cd₂V₂O₇ from the Materials Project", "solid V₆O₁₃ from the Materials Project"], "adds_to_formation_energy_eV": 1.48}, "unpaired_electrons": {"+1": 0, "0": 1, "-1": 2, "-2": 1, "-3": 0, "-5": 0}}, "structure": {"cell": {"a": 9.403, "b": 3.538, "c": 6.979, "beta": 112.48}, "sites": [["Cd", "2a", 0, 0, 0], ["V", "4i", 0.1863, 0, 0.6398], ["O", "4i", 0.0298, 0, 0.6976], ["O", "4i", 0.3051, 0, 0.4361], ["O", "4i", 0.3338, 0, 0.8706]], "relaxed_in": "r²SCAN", "starting_structure": "a measured one from the Crystallography Open Database"}, "ground_state": {"method": "r²SCAN", "program": "our DFT code", "energy_above_hull_meV_per_atom": 0, "magnetic_order": "none"}, "notes_on_the_results": {"notes": ["Aligned by the mean electrostatic potential, HSE06's valence-band top lies 0.65 eV below r²SCAN's, and its conduction-band bottom 0.52 eV above r²SCAN's, whose gap is 2.52 eV with the supercell's settings. Unless it is said below, a deep level stays put while those edges move, so its depth changes by that edge's shift.", "At a charge of −5, one Cd atom nearby moves 1.8 Å towards the site, and then has 4 O at 2.03 to 2.35 Å. At a charge of −2, with one unpaired electron and 92% of the atoms' spin on two O, one O atom nearby moves 1.3 Å, and then has 1 O at 1.34 Å. At a charge of −1, with two unpaired electrons and 91% of the atoms' spin on two O, one O atom nearby moves 1.3 Å, and then has 1 O at 1.22 Å. At a charge of 0, with one unpaired electron and 88% of the atoms' spin on two O, one O atom nearby moves 1.5 Å, into the empty site, and then has 2 O at 1.31 to 1.42 Å. At a charge of +1, one O atom nearby moves 1.3 Å towards the site, and then has 2 O at 1.43 to 1.48 Å, while one other O atom moves 1.2 Å towards the site, and 4 atoms have between them formed 3 O–O bonds of 1.43 to 1.48 Å.", "At a charge of 0 the defect can capture an electron from the conduction-band bottom, which frees 2.37 eV. Its luminescence isn't settled, since with the atoms held the charge of −1 didn't stay on the defect, so these numbers are only for information. The atoms then move, by 5.0 amu^½ Å in mass-weighted distance, and give 1.97 eV to phonons, so the emission peaks at 0.41 eV. Of that relaxation, 0.11 eV is the correction for the cell's size, mostly for the ions' polarisation beyond it. The motion and its forces are only those within the cell. By the forces that set off that motion, the phonons' mean energy is 13 meV, and so the Huang–Rhys factor is 155. That makes the band 0.37 eV wide at half its height in the cold, and 0.76 eV at 300 K. The two states' parabolas cross 0.02 eV up, which is the classical barrier to capture without light. Any error in HSE06's gap passes into these energies.", "At a charge of −3 or above, the vacancy's holes can bond the anions around it in many ways. So further starting structures brought those anions together, or moved one towards the empty site. The most promising new structures, if any, were also relaxed in r²SCAN, and count where it finds them clearly lower. A still lower one isn't ruled out. At a charge of −5 the correction for the cell's size is 3.1 eV. It takes the charge as a point, and hasn't been tested here at so high a charge, so what rests on that state is less sure than usual.", "The closed shell at a charge of −3 came out unstable beside a stable open one, from whose structure it wasn't started. So a lower form or spin of it may have been missed, and its energy and levels aren't settled. With the Fermi level at the valence-band top, Cd on V's site and a distant vacancy of Cd together cost 0.9 eV less, so there this vacancy may turn into such a pair.", "These numbers aren't settled, and are only for information. The charges that came out stable are +1, 0, −1, −2 and −5. With the Fermi level at the valence-band top, the formation energy came out at 12.74 eV at a charge of −3. Counted from the valence-band top, the runs put the level (−2/−5) at 2.94 eV.", "O₂ is taken as no richer than at 1000 K and 1 bar, and all else is at 0 K. With the Fermi level less than 0.02 eV below the conduction-band bottom its energy is below zero, so it would form until it had pushed the Fermi level back.", "The size correction reaches 3.1 eV, so the energy at a charge of −4 and −5 is less sure. Its structure at a charge of −3 isn't described here, and may differ by bonds that are broken or made. Each charge's spin was chosen at a k-point that splits degenerate levels, and in PBEsol unless another came close there, so a higher one may be the true one. Only the nearest neighbours are listed, so longer bonds may be left out. In such a compound of V, HSE06's gap may be too wide as well as too narrow, and the levels' depths err with it. The edges' error also passes into the formation energies of charged states, and of those with a shallow or localised carrier.", "Another form of this crystal is 1 meV per atom lower, so this one may be unstable to a distortion that this supercell can't hold."], "on_the_method": {"known_error": "This sort of defect wasn't checked systematically, but donors' levels deeper than 0.1 eV were 0.4 eV from measured ones on average, and anion vacancies' 0.6 eV; formation energies were 0.5 eV off for Schottky and Frenkel pairs, nearly all in halides, and a like calculation of neutral oxygen vacancies was 0.8 eV off."}}, "run_times": {"this_property": ["Our DFT code, r²SCAN single point (9 atoms, 100 k-points): 6 s on 4 vCPUs (Intel Xeon 6975P-C).", "Our DFT code, HSE06 single point with band energies (9 atoms, 100 k-points, bands at 6 k-points): 36 s on 16 vCPUs (AMD EPYC).", "Our DFT code, r²SCAN single point with band energies (9 atoms, 225 k-points, bands at 4 k-points): 15 s on 4 vCPUs (Intel Xeon Platinum 8259CL).", "Our DFT code, r²SCAN DFPT Γ-point phonons, permittivity and Born charges with their ground state (9 atoms, 144 k-points, further k-points of its own for the field's response): 14 s on 16 vCPUs (AMD EPYC).", "pydefect, finite-size charge corrections, 59 runs: 2 to 3 s each on 4 vCPUs, summing to 2.1 min.", "Its runs, timed or not, include those on the perfect crystal, and any on an element, but not those behind its hull of competing phases."]}}